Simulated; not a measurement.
{"formula": "K2Fe(SO4)2·6H2O", "space_group": "P2_1/c", "property": "band gap", "method": {"name": "HSE06, without phonons or spin–orbit coupling", "program": "dft", "known_error": "In our tests on 44 magnetic insulators of 3d metals, HSE06 missed the measured gap, mostly an edge of absorption, by 0.7 eV on average, and was usually too wide."}, "notes": ["The least direct gap is taken within one spin.", "Excitations within a partly filled d shell can absorb light far below this gap.", "Coordinates of k are in the reciprocal axes of the conventional cell.", "The remaining notes are on the crystal's structure and ground state.", "r²SCAN+U can choose the wrong magnetic order, or give one to a crystal that really has none."], "caution": "The crystal's structure or ground state is in some doubt; see the notes after the results.", "structure": {"cell": {"a": 6.19, "b": 12.146, "c": 8.995, "beta": 103.9}, "sites": [["K", "4e", 0.3427, 0.1579, 0.634], ["Fe", "2a", 0, 0, 0], ["H", "4e", -0.0054, 0.194, 0.8528], ["H", "4e", 0.0779, 0.6035, 0.774], ["H", "4e", 0.099, 0.1245, 0.2579], ["H", "4e", 0.3263, 0.0894, 0.2234], ["H", "4e", 0.3325, 0.6472, 0.5267], ["H", "4e", 0.3375, 0.5629, 0.3939], ["S", "4e", 0.2767, 0.6331, 0.0868], ["O", "4e", 0.0283, 0.119, 0.8246], ["O", "4e", 0.0531, 0.6691, 0.1018], ["O", "4e", 0.1761, 0.1162, 0.1755], ["O", "4e", 0.2582, 0.5736, 0.9413], ["O", "4e", 0.2986, 0.5704, 0.4932], ["O", "4e", 0.38, 0.5587, 0.2157], ["O", "4e", 0.4238, 0.7306, 0.093]], "relaxed_in": "r²SCAN+U (U = 2.5 eV on Fe)", "starting_structure": "a measured one from the Crystallography Open Database"}, "values": {"band_gap_eV": 4.33, "gap_type": "between opposite spins", "valence_top_at": "zone-boundary point k = (0, 0.5, 0.5)", "conduction_bottom_at": "Γ", "least_direct_gap_eV": 4.34, "least_direct_gap_at": "Γ", "sizes_of_the_largest_moments_within_atomic_spheres_μB": {"Fe": 3.47}}, "ground_state": {"method": "r²SCAN+U", "program": "dft", "energy_above_hull_meV_per_atom": 0, "band_gap_eV": 3.71, "magnetic_order": "ferromagnetic", "kind_of_order_is_decided_in_this_method": false}, "notes_on_the_results": {"notes": ["The valence top is in the minority spin, and the conduction bottom in the other.", "The remaining notes are on the crystal's structure and ground state.", "The magnetic order is undecided, since the lowest states are too close to rank with confidence."]}, "run_times": {"this_property": ["HSE06 single point with band energies (62 atoms, 12 k-points, bands at 8 k-points, spin-polarised): 3.5 min on 32 vCPUs (AMD EPYC)."]}}